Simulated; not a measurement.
{"material": "amorphous SiO₂/largely crystalline HfO₂ with an oxide layer of 50% Ba and 50% Tl", "family": "dipole layers between amorphous silica and largely crystalline hafnia", "design": {"dopant": "Tl", "codopant": "Ba", "share": 50}, "added_cations_1e14_per_cm2": {"Ba": 3.63, "Tl": 3.63}, "method": "Learned potentials made this structure. NEP89 quenched the two films, and PET-MAD relaxed them, and then, with every mass set to 25 u, melted the middle of the stack at 5000 K, held it at 3200 K for 4.5 ps, cooled it to 1400 K in 9 ps and then to 100 K, and relaxed it. r²SCAN at 500 eV (PAW, Γ point, dipole correction) then relaxed it for up to 12 steps, towards 0.12 eV/Å. Atoms tagged 0 stayed where the potentials put them, and those tagged 2 moved as one body. The undoped stacks' and crystalline oxides' values were calculated beforehand in the DFT code, with the same PAW files. A threshold shift is the vacuum step of a blank, which is the same stack with a layer of HfO₂, less this stack's.", "check_against_measurements": "This method missed its check: for six elements, differences between mean shifts were 0.32 V off, where 0.25 was allowed and predicting no change gives 0.44. That supports a large change's direction, and not its size. The other quantities are unchecked. No measured shift was compared for Ba. No measured shift was compared for Tl.", "limits": "There is no silicon channel, gate metal or fixed charge, and the layer was put at the interface by hand. The potentials have no explicit long-range electrostatics. PET-MAD's energies favour large dipoles more than r²SCAN's do, so it probably exaggerates differences between layers. The slab's free faces can set its gap. The melt's height is fixed by an assumed volume for each oxide, which the added thickness mostly repeats.", "note": "This is one small glass. Its step scatters from glass to glass by 0.6 to 1.2 V, depending on the layer, so only the mean of many is a prediction. A state's shares are as the DFT code divides it among the atoms, and another division would give other shares.", "zero_of_the_shifts": "The blank only adds HfO₂ to HfO₂, which should shift nothing, yet its vacuum step lies 0.26 ± 0.05 V from that of the stack with no layer, for an unknown cause. So the zero of these shifts is unsure by about that much, and those from the blank were mostly more negative than the measured ones.", "threshold_shift_of_all_cells_V": {"mean": -1.198, "standard_error": 0.087, "cells": 123, "mean_from_the_stack_with_no_layer": -0.944}, "r2SCAN": {"vacuum_step_hafnia_less_silica_eV": 0.192, "slab_gap_eV": 3.054, "highest_filled_state_shares": {"O": 0.95, "Si": 0.0, "Hf": 0.05, "Tl": 0.0, "Ba": 0.0}, "lowest_empty_state_shares": {"O": 0.29, "Si": 0.01, "Hf": 0.05, "Tl": 0.59, "Ba": 0.06}, "threshold_shift_V": -2.136, "largest_force_left_eV_per_angstrom": 0.107, "dopants": {"Ba": {"effective_coordination_number": 5.79, "oxygen_bond_angstrom": 2.678, "share_of_its_oxygens_on_Si": 0.62, "share_of_its_oxygens_on_Hf": 0.54}, "Tl": {"effective_coordination_number": 2.65, "oxygen_bond_angstrom": 2.443, "share_of_its_oxygens_on_Si": 0.33, "share_of_its_oxygens_on_Hf": 0.78}}, "Si_O_Si_bridges": 44, "oxygens_on_one_Si": 9, "O_O_bonds": 0}, "structure_from_the_learned_potentials": {"cell_angstrom": [10.5, 10.5, 30.0], "elements": "O O O O O Si Si O Si Si Si Si O O O O O O Si O O O Si O Si Si O Si Si O O O O O O Si O O O O Si O O O O Si Si Si O O O Si Si Si O O O O O O O Si O O O Si O O Si Si O O Hf Hf O Hf Hf O Hf O O O O O Hf O O O O Hf O O Hf Hf Hf Hf Hf O Hf O O Hf Hf O O O O O O O O Hf O O Hf O Hf O O O O O Hf O O Hf O O O O O Hf O O O O Hf O Hf O O O Hf O O Tl Ba O O O Tl Tl Ba O O Ba Ba Tl", "tags": "11100010101011010011110001001100010111001110101101010011110111000111000021212112221112111112212111112221211122222222222121111112212221112112122211111111111111", "positions_angstrom": [[7.728, 0.718, 10.279], [10.037, 3.86, 10.62], [10.164, 5.832, 13.57], [3.056, 2.138, 5.557], [9.836, 2.84, 7.85], [6.588, 8.017, 8.806], [9.548, 6.792, 12.438], [6.633, 6.939, 7.602], [2.751, 8.188, 9.619], [5.746, 5.693, 7.114], [5.552, 3.42, 11.664], [9.728, 3.36, 6.295], [9.596, 9.489, 10.601], [9.005, 6.15, 16.738], [7.892, 8.933, 8.652], [1.24, 8.123, 10.145], [4.562, 0.267, 6.724], [6.863, 2.815, 7.79], [6.475, 6.612, 11.767], [2.388, 4.903, 13.584], [5.049, 2.077, 12.646], [6.549, 7.272, 10.27], [1.737, 2.535, 6.391], [1.404, 1.349, 7.467], [3.181, 6.99, 6.97], [0.26, 5.286, 10.33], [0.522, 5.616, 8.799], [4.098, 9.515, 7.591], [7.878, 1.479, 11.731], [4.688, 10.011, 12.404], [2.936, 9.624, 8.742], [5.341, 8.984, 8.48], [10.031, 4.957, 6.42], [9.477, 1.715, 12.059], [1.696, 6.51, 6.569], [0.127, 2.504, 11.252], [3.747, 8.215, 10.868], [1.468, 10.22, 11.762], [3.284, 7.019, 8.604], [5.412, 4.876, 8.476], [2.417, 4.254, 12.144], [0.639, 1.667, 9.933], [6.056, 5.046, 11.845], [1.871, 3.975, 7.159], [3.868, 3.871, 11.59], [6.883, 3.196, 6.195], [0.501, 9.077, 11.302], [10.005, 7.471, 16.89], [3.531, 8.483, 6.468], [9.235, 8.894, 16.849], [0.426, 2.668, 5.435], [4.169, 8.453, 12.41], [5.512, 3.273, 8.59], [0.095, 1.511, 8.422], [7.9, 6.804, 12.619], [5.326, 0.386, 14.787], [9.705, 6.354, 10.889], [10.465, 8.148, 12.573], [6.562, 4.777, 6.066], [1.482, 2.849, 12.085], [7.172, 0.514, 12.836], [8.637, 10.107, 9.485], [9.449, 0.382, 8.324], [4.343, 6.039, 6.39], [8.344, 2.953, 5.587], [5.579, 0.631, 13.258], [5.467, 2.792, 10.103], [5.435, 7.47, 12.676], [0.892, 5.282, 7.26], [4.426, 1.811, 6.348], [4.299, 2.592, 7.771], [5.72, 2.302, 5.5], [7.4, 1.83, 24.135], [0.267, 3.113, 20.362], [2.147, 0.687, 24.554], [0.475, 8.069, 20.389], [3.899, 1.837, 24.135], [3.939, 9.534, 18.917], [9.187, 0.323, 19.416], [2.144, 5.94, 24.562], [0.396, 3.09, 22.556], [9.147, 8.38, 24.504], [5.673, 6.961, 20.817], [0.288, 9.512, 19.007], [5.697, 0.303, 19.227], [5.652, 0.687, 24.558], [0.498, 1.492, 19.172], [4.361, 6.937, 18.637], [5.685, 1.817, 20.544], [7.431, 2.926, 20.371], [3.313, 1.597, 19.368], [0.394, 5.616, 22.748], [3.895, 7.09, 24.132], [2.066, 0.1, 18.965], [9.148, 9.748, 23.026], [5.724, 5.616, 19.297], [7.382, 8.139, 20.463], [5.737, 4.307, 20.938], [9.054, 5.592, 19.027], [7.322, 6.864, 18.807], [9.145, 5.938, 24.565], [0.396, 1.833, 24.135], [5.648, 9.752, 23.03], [5.655, 9.482, 20.901], [5.647, 5.943, 24.562], [2.136, 9.534, 20.865], [0.587, 7.549, 15.69], [9.12, 1.787, 20.795], [7.399, 0.365, 22.737], [5.646, 3.129, 24.51], [9.148, 3.125, 24.518], [2.146, 9.754, 23.026], [2.144, 8.382, 24.498], [0.396, 8.342, 22.545], [7.398, 7.088, 24.134], [0.396, 0.369, 22.74], [9.146, 4.498, 23.043], [7.406, 3.088, 22.556], [5.643, 8.383, 24.504], [5.298, 0.762, 17.362], [3.898, 8.342, 22.546], [2.118, 0.066, 16.981], [4.0, 3.097, 20.408], [2.152, 7.016, 20.284], [0.032, 4.251, 18.736], [1.839, 6.693, 14.324], [4.356, 4.17, 18.773], [7.402, 8.337, 22.548], [3.896, 5.615, 22.749], [7.372, 9.554, 18.972], [3.9, 0.368, 22.742], [5.647, 4.503, 23.04], [2.149, 3.128, 24.51], [3.011, 6.501, 15.759], [2.125, 3.903, 20.816], [9.089, 4.33, 20.857], [0.395, 7.09, 24.132], [9.198, 6.98, 20.545], [3.911, 8.079, 20.349], [9.146, 0.682, 24.556], [9.072, 9.522, 20.936], [7.399, 5.614, 22.748], [2.144, 4.501, 23.039], [3.899, 3.09, 22.553], [1.691, 5.279, 11.089], [6.944, 1.733, 16.225], [2.287, 5.494, 18.001], [7.586, 1.516, 18.817], [7.214, 2.943, 11.864], [0.092, 7.041, 18.379], [0.175, 10.393, 15.405], [3.485, 2.133, 16.529], [3.225, 1.112, 10.722], [3.0, 8.139, 13.464], [7.396, 4.322, 18.835], [8.186, 4.885, 14.789], [3.92, 8.94, 16.247], [7.056, 8.267, 16.793]]}, "structure_after_r2SCAN": {"cell_angstrom": [10.5, 10.5, 30.0], "elements": "O O O O O Si Si O Si Si Si Si O O O O O O Si O O O Si O Si Si O Si Si O O O O O O Si O O O O Si O O O O Si Si Si O O O Si Si Si O O O O O O O Si O O O Si O O Si Si O O Hf Hf O Hf Hf O Hf O O O O O Hf O O O O Hf O O Hf Hf Hf Hf Hf O Hf O O Hf Hf O O O O O O O O Hf O O Hf O Hf O O O O O Hf O O Hf O O O O O Hf O O O O Hf O Hf O O O Hf O O Tl Ba O O O Tl Tl Ba O O Ba Ba Tl", "tags": "11100010101011010011110001001100010111001110101101010011110111000111000021212112221112111112212111112221211122222222222121111112212221112112122211111111111111", "positions_angstrom": [[7.725, 0.696, 10.274], [10.063, 3.88, 10.636], [10.119, 5.863, 13.605], [3.056, 2.138, 5.557], [9.836, 2.84, 7.85], [6.588, 8.017, 8.806], [9.564, 6.82, 12.457], [6.633, 6.939, 7.602], [2.773, 8.2, 9.635], [5.746, 5.693, 7.114], [5.584, 3.423, 11.672], [9.728, 3.36, 6.295], [9.627, 9.487, 10.576], [8.74, 6.555, 16.777], [7.892, 8.933, 8.652], [1.273, 8.107, 10.178], [4.562, 0.267, 6.724], [6.863, 2.815, 7.79], [6.488, 6.62, 11.758], [2.374, 4.96, 13.611], [5.114, 2.084, 12.675], [6.544, 7.271, 10.254], [1.737, 2.535, 6.391], [1.404, 1.349, 7.467], [3.181, 6.99, 6.97], [0.292, 5.301, 10.346], [0.522, 5.616, 8.799], [4.098, 9.515, 7.591], [7.906, 1.479, 11.714], [4.749, 10.026, 12.437], [2.936, 9.624, 8.742], [5.341, 8.984, 8.48], [10.031, 4.957, 6.42], [9.504, 1.705, 12.022], [1.696, 6.51, 6.569], [0.157, 2.52, 11.255], [3.793, 8.28, 10.859], [1.481, 10.243, 11.736], [3.284, 7.019, 8.604], [5.412, 4.876, 8.476], [2.438, 4.283, 12.182], [0.662, 1.7, 9.919], [6.088, 5.053, 11.826], [1.871, 3.975, 7.159], [3.899, 3.878, 11.669], [6.883, 3.196, 6.195], [0.518, 9.084, 11.314], [9.88, 7.759, 16.819], [3.531, 8.483, 6.468], [9.232, 9.179, 16.431], [0.426, 2.668, 5.435], [4.196, 8.479, 12.419], [5.512, 3.273, 8.59], [0.095, 1.511, 8.422], [7.907, 6.86, 12.585], [5.415, 0.408, 14.823], [9.749, 6.374, 10.909], [10.463, 8.182, 12.582], [6.562, 4.777, 6.066], [1.504, 2.872, 12.101], [7.227, 0.523, 12.838], [8.646, 10.098, 9.486], [9.449, 0.382, 8.324], [4.343, 6.039, 6.39], [8.344, 2.953, 5.587], [5.648, 0.64, 13.288], [5.434, 2.806, 10.101], [5.434, 7.459, 12.664], [0.892, 5.282, 7.26], [4.426, 1.811, 6.348], [4.299, 2.592, 7.771], [5.72, 2.302, 5.5], [7.093, 2.43, 24.149], [-0.035, 3.706, 20.392], [1.84, 1.287, 24.568], [0.144, 8.683, 20.399], [3.592, 2.437, 24.148], [3.642, 10.191, 18.98], [8.893, 0.948, 19.475], [1.837, 6.541, 24.576], [0.089, 3.69, 22.57], [8.84, 8.98, 24.518], [5.37, 7.563, 20.834], [-0.06, 10.103, 18.975], [5.48, 0.866, 19.204], [5.344, 1.287, 24.572], [0.169, 2.08, 19.196], [4.071, 7.591, 18.648], [5.33, 2.403, 20.479], [7.098, 3.523, 20.399], [2.852, 2.316, 19.285], [0.087, 6.216, 22.762], [3.587, 7.691, 24.146], [1.742, 0.689, 18.993], [8.84, 10.348, 23.039], [5.424, 6.227, 19.314], [7.101, 8.727, 20.472], [5.421, 4.902, 20.949], [8.748, 6.158, 19.08], [7.042, 7.441, 18.828], [8.837, 6.539, 24.579], [0.089, 2.433, 24.149], [5.341, 10.352, 23.043], [5.402, 10.089, 20.882], [5.339, 6.543, 24.575], [1.799, 10.164, 20.866], [0.64, 7.432, 15.857], [8.801, 2.399, 20.836], [7.092, 0.965, 22.751], [5.339, 3.729, 24.523], [8.84, 3.725, 24.531], [1.839, 10.354, 23.04], [1.836, 8.982, 24.512], [0.089, 8.942, 22.559], [7.09, 7.688, 24.148], [0.089, 0.969, 22.753], [8.839, 5.098, 23.056], [7.099, 3.688, 22.57], [5.336, 8.983, 24.518], [4.947, 1.307, 17.345], [3.59, 8.943, 22.56], [1.814, 0.538, 17.004], [3.674, 3.698, 20.412], [1.85, 7.666, 20.286], [-0.263, 4.819, 18.766], [1.938, 6.757, 14.42], [4.065, 4.78, 18.79], [7.094, 8.937, 22.562], [3.589, 6.215, 22.763], [7.153, 10.118, 18.921], [3.593, 0.969, 22.756], [5.34, 5.103, 23.054], [1.841, 3.728, 24.523], [3.18, 6.658, 15.773], [1.815, 4.536, 20.834], [8.783, 4.924, 20.87], [0.088, 7.69, 24.145], [8.901, 7.574, 20.58], [3.619, 8.698, 20.378], [8.838, 1.282, 24.569], [8.779, 10.112, 20.955], [7.092, 6.215, 22.762], [1.837, 5.101, 23.052], [3.591, 3.69, 22.566], [1.74, 5.274, 11.073], [6.559, 2.156, 16.125], [1.988, 6.091, 18.1], [7.279, 2.104, 18.839], [7.236, 2.94, 11.787], [-0.225, 7.59, 18.414], [-0.16, 11.196, 15.678], [3.121, 2.771, 16.7], [3.265, 1.12, 10.778], [2.995, 8.191, 13.432], [7.08, 4.904, 18.87], [8.118, 5.127, 14.894], [3.689, 9.384, 16.403], [6.962, 8.757, 16.66]]}, "run_times": ["melt and quench of 2 cells with the learned potential PET-MAD, 64 runs (158 atoms): 1,939 to 5,186 s each on 4 vCPUs (AMD EPYC, Intel Xeon).", "r²SCAN relaxation, 123 runs (158 atoms): 122 to 1,612 s each on 16 vCPUs (AMD EPYC, Intel Xeon).", "HSE06 single point, 4 runs (158 atoms): 371 to 1,193 s each on 16 vCPUs (AMD EPYC, Intel Xeon)."]}